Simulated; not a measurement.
{"formula": "Ba2AuSn2", "space_group": "C2/m", "property": "optical response and colour of a metal", "method": {"name": "r²SCAN", "program": "dft", "known_error": "In our tests on 21 metals, its reflectance near 633 nm missed the measured one by 4 percentage points in the median, but by 19 to 28 in copper, TiN and AuAl₂, and in an earlier test by 38 in VN."}, "notes": ["The spectrum is that of independent particles, without local fields or spin–orbit coupling. The free electrons' damping isn't calculated, but taken as 0.1 eV. The transitions between bands are smeared by 0.1 eV, and their lifetimes, which would smooth peaks and dips, are left out.", "A reflectance is a flat surface's at normal incidence, and the colour is that of its mirror reflection in daylight. They and ε are means over polarisations. The film is free-standing and has that mean ε, and the sunlight is AM1.5G. The sphere is far smaller than the wavelength, and a value for a range is a mean over photon energy.", "r²SCAN puts the filled d bands of Au too high, so any transitions from them begin too low, in a true metal by some tenths of an eV.", "The lowest plasmon is taken as the first energy at which ε₁ rises through zero with an ε₂ under 2, or under 5 if that zero is sharp. The strongest peak of energy loss can lie far higher. Over 8 eV ε₁ often grazes zero, so the plasmon can be many eV wide, and another zero could have counted. Its energy hasn't been tested against measurement."], "caution": "The crystal's structure or ground state is in some doubt; see the notes after the results.", "structure": {"cell": {"a": 12.777, "b": 4.859, "c": 13.28, "beta": 122.31}, "sites": [["Ba", "4i", 0.0613, 0, 0.3511], ["Ba", "4i", 0.2035, 0, 0.105], ["Au", "4i", 0.25, 0, 0.6898], ["Sn", "4i", 0.3705, 0, 0.4163], ["Sn", "4i", 0.5003, 0, 0.1123]], "relaxed_in": "r²SCAN", "starting_structure": "a guess, made by putting other elements into a known structure and scaling its cell"}, "values": {"unscreened_plasma_energy_of_free_electrons_eV": 1.97, "least_unscreened_plasma_energy_over_polarisations_eV": 1.29, "polarisation_of_plasmon_and_onset": "in the direction in which the crystal conducts best", "lowest_plasmon_eV": 10.16, "interband_onset_eV": null, "reflectance_percent": {"450 nm": 41, "550 nm": 46, "633 nm": 44, "650 nm": 44}, "permittivity_at_633_nm": {"ε1": 5.6, "ε2": 15}, "interband_ε2": {"0.5 eV": 14, "0.75 eV": 16, "1 eV": 16, "1.25 eV": 14, "1.5 eV": 14, "2 eV": 15, "3 eV": 9.3, "5 eV": 6.3}, "colour_CIELAB": {"L*": 73, "a*": -3, "b*": 4, "C*": 5}, "sunlight_absorbed_by_an_opaque_piece_percent": 56, "daylight_through_a_10_nm_film_percent": 30, "width_of_hyperbolic_range_eV": 0.02, "absorption_of_a_small_sphere_in_water_um2_per_um3": {"400 to 700 nm": 18, "700 to 1350 nm": 5.8}, "mean_interband_ε2_from_800_to_2500_nm": 15}, "ground_state": {"method": "r²SCAN", "program": "dft", "energy_above_hull_meV_per_atom": 36, "magnetic_order": "none"}, "notes_on_the_results": {"notes": ["The free electrons' plasma energy is 1.97 eV (2.6 along b, 1.8 nearly perpendicular to the bc plane and 1.3 at 5° from c). The plasmon is given for light polarised in the direction in which the crystal conducts best. That polarisation's ε₁ first rises through zero at 0.77 eV, but with an ε₂ of 12 that is too damped to count as a plasmon. The lowest zero that is sharp, or has little loss, is the plasmon at 10.16 eV.", "For light polarised in the direction in which the crystal conducts best, the ε₂ of the transitions between bands is already over 1 at 0.3 eV, the lowest energy that is looked at, so no onset is given. A clear window, in which it stays under 1 just above the plasmon, is looked for only where the plasmon lies under 5 eV.", "At 633 nm, by axis, ε is 3.0 + 20i at 59° from a, 6.3 + 11i along b and 7.5 + 15i at 27° from c. Depending on the polarisation, the reflectance runs from 38 to 51%, a contrast of 13 points.", "The absorption of a small sphere of it in water has no strong, clear peak between 0.5 and 5 eV, but rises to 72 μm² per μm³ by 5 eV. The sphere's plasmon needs ε₁ near −3.5 and a small ε₂.", "From 2.27 eV to 5.01 eV, ε₁ is negative for one polarisation and positive for another, and that is the widest of several such stretches. But to count as hyperbolic it has to be larger in size than ε₂ in both, and no such range is 0.05 eV wide. Within that stretch it comes nearest at 4.16 eV, where ε is −1.7 + 7.4i at 57° from a and 2.8 + 8.3i at 25° from c.", "The remaining notes are on the crystal's structure and ground state.", "The crystal's relaxation moved far from the starting structure."]}, "run_times": {"this_property": ["r²SCAN single point with independent-particle optics (10 atoms, 200 k-points, 100-point k-mesh for the optics, 181 bands, k·p interpolation between the k-points): 56 s on 16 vCPUs (Intel Xeon)."]}}